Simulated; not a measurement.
{"series": "Guests making the same hops into vacancies of amorphous Ru₅₀Ta₅₀: hop 1, between sites of Ru", "what_changes": "the guest", "about": "These values are gathered from the members' own records, and the series may have further members that aren't given here. A pair of members is compared in the methods that have both. The methods disagree on it if two put it in opposite orders, each by more than any stated margin, and it's otherwise too close to tell if one is within that margin. Signs are counted likewise. A percentage is null where the mean size is within the margin. Agreement between methods doesn't show that they're right.", "quantities": [{"quantity": "the energy of putting the guest on that site, against both elements, in eV", "methods_and_checks": ["Plane-wave PAW DFT, on paths that a learned potential proposed, in cells of 100 to 120 atoms that learned potentials quenched. The other methods are single points on them, and PBEsol's and RPBE's are scaled to their own volumes. This missed its check. In 14 cases in glasses of metals alone, changes between guests in the main method's mean activation over the host's own atom were set against those in measured activation energies of diffusion (Hahn et al., 1987; Dörner and Mehrer, 1991; Sharma et al., 1994; Faupel et al., 2003). They were off by a mean of 0.28 eV, or 99% of their measured size, and 3 of the 6 over 0.3 eV had the right sign. No barrier, binding, substitution energy or vacancy's energy was checked by itself. Sites differ, and one guest's barriers in one host scatter by a median 60% of their mean."], "members": [{"member": "Li", "r²SCAN": 0.78, "PBEsol": 0.72, "RPBE": 0.73}, {"member": "Be", "r²SCAN": -0.32, "PBEsol": -0.32, "RPBE": -0.3}, {"member": "B", "r²SCAN": -0.01, "PBEsol": -0.1, "RPBE": 0.01}, {"member": "Na", "r²SCAN": 3.3, "PBEsol": 3.44, "RPBE": 3.36}, {"member": "Mg", "r²SCAN": 1.06, "PBEsol": 1.13, "RPBE": 1.06}, {"member": "Al", "r²SCAN": -0.7, "PBEsol": -0.59, "RPBE": -0.6}, {"member": "P", "r²SCAN": -1.4, "PBEsol": -1.58, "RPBE": -1.22}, {"member": "K", "r²SCAN": 6.38, "PBEsol": 6.32, "RPBE": 6.51}, {"member": "V", "r²SCAN": 0.1, "PBEsol": 0.12, "RPBE": 0.11}, {"member": "Cr"}, {"member": "Mn"}, {"member": "Fe"}, {"member": "Co"}, {"member": "Ni"}, {"member": "Cu", "r²SCAN": 0.31, "PBEsol": 0.24, "RPBE": 0.34}, {"member": "Zn", "r²SCAN": 0.11, "PBEsol": 0.1, "RPBE": 0.23}, {"member": "Ge", "r²SCAN": -0.41, "PBEsol": -0.56, "RPBE": -0.32}, {"member": "Y", "r²SCAN": 2.28, "PBEsol": 2.16, "RPBE": 2.15}, {"member": "Zr", "r²SCAN": 0.82, "PBEsol": 0.8, "RPBE": 0.76}, {"member": "Nb", "r²SCAN": 0.62, "PBEsol": 0.63, "RPBE": 0.57}, {"member": "Mo", "r²SCAN": 0.74, "PBEsol": 0.69, "RPBE": 0.66}, {"member": "Rh", "r²SCAN": -0.39, "PBEsol": -0.41, "RPBE": -0.37}, {"member": "Pd", "r²SCAN": 0.1, "PBEsol": -0.04, "RPBE": 0.08}, {"member": "Ag", "r²SCAN": 1.62, "PBEsol": 1.45, "RPBE": 1.59}, {"member": "In", "r²SCAN": 1.14, "PBEsol": 1.21, "RPBE": 1.36}, {"member": "Sn", "r²SCAN": 0.72, "PBEsol": 0.75, "RPBE": 0.86}, {"member": "Sb", "r²SCAN": 0.77, "PBEsol": 0.69, "RPBE": 0.86}, {"member": "La", "r²SCAN": 3.38, "PBEsol": 3.11, "RPBE": 3.22}, {"member": "Hf", "r²SCAN": 0.57, "PBEsol": 0.6, "RPBE": 0.59}, {"member": "Ta", "r²SCAN": 0.49, "PBEsol": 0.52, "RPBE": 0.46}, {"member": "W", "r²SCAN": 0.89, "PBEsol": 0.83, "RPBE": 0.79}, {"member": "Re", "r²SCAN": 0.41, "PBEsol": 0.41, "RPBE": 0.4}, {"member": "Ir", "r²SCAN": -0.6, "PBEsol": -0.55, "RPBE": -0.55}, {"member": "Pt", "r²SCAN": -0.64, "PBEsol": -0.63, "RPBE": -0.59}, {"member": "Au", "r²SCAN": 0.73, "PBEsol": 0.61, "RPBE": 0.73}, {"member": "Bi", "r²SCAN": 2.42, "PBEsol": 2.28, "RPBE": 2.44}]}, {"quantity": "the guest's binding to the vacancy, positive where they attract, in eV", "methods_and_checks": ["Plane-wave PAW DFT, on paths that a learned potential proposed, in cells of 100 to 120 atoms that learned potentials quenched. The other methods are single points on them, and PBEsol's and RPBE's are scaled to their own volumes. This missed its check. In 14 cases in glasses of metals alone, changes between guests in the main method's mean activation over the host's own atom were set against those in measured activation energies of diffusion (Hahn et al., 1987; Dörner and Mehrer, 1991; Sharma et al., 1994; Faupel et al., 2003). They were off by a mean of 0.28 eV, or 99% of their measured size, and 3 of the 6 over 0.3 eV had the right sign. No barrier, binding, substitution energy or vacancy's energy was checked by itself. Sites differ, and one guest's barriers in one host scatter by a median 60% of their mean."], "members": [{"member": "Li", "note": "The pair falls from its start with hardly any barrier, so that is no resting place."}, {"member": "Be", "r²SCAN": -0.75, "PBEsol": -0.6, "RPBE": -0.65}, {"member": "B", "note": "Its record lists a doubt.", "r²SCAN": -0.1, "PBEsol": 0.08, "RPBE": 0.0}, {"member": "Na", "note": "The guest's places with and without the vacancy are 2.8 Å apart, so the difference between two sites would count as binding."}, {"member": "Mg", "note": "The guest's places with and without the vacancy are 2.8 Å apart, so the difference between two sites would count as binding."}, {"member": "Al", "note": "The pair falls from its start with hardly any barrier, so that is no resting place."}, {"member": "P", "r²SCAN": -0.07, "PBEsol": 0.02, "RPBE": -0.04}, {"member": "K", "note": "The guest's places with and without the vacancy are 2.3 Å apart, so the difference between two sites would count as binding."}, {"member": "V", "note": "The pair falls from its start with hardly any barrier, so that is no resting place."}, {"member": "Cr"}, {"member": "Mn"}, {"member": "Fe"}, {"member": "Co"}, {"member": "Ni"}, {"member": "Cu", "r²SCAN": -0.3, "PBEsol": -0.2, "RPBE": -0.21}, {"member": "Zn", "r²SCAN": -0.37, "PBEsol": -0.26, "RPBE": -0.27}, {"member": "Ge", "note": "The pair falls from its start with hardly any barrier, so that is no resting place."}, {"member": "Y", "note": "The guest's places with and without the vacancy are 1.3 Å apart, so the difference between two sites might count as binding."}, {"member": "Zr", "note": "The guest's places with and without the vacancy are 1.2 Å apart, so the difference between two sites might count as binding."}, {"member": "Nb", "note": "The guest's places with and without the vacancy are 1.2 Å apart, so the difference between two sites might count as binding."}, {"member": "Mo", "note": "The guest's places with and without the vacancy are 1.0 Å apart, so the difference between two sites might count as binding."}, {"member": "Rh", "r²SCAN": 0.1, "PBEsol": 0.16, "RPBE": 0.12}, {"member": "Pd", "r²SCAN": 0.14, "PBEsol": 0.22, "RPBE": 0.18}, {"member": "Ag", "note": "The pair falls from its start with hardly any barrier, so that is no resting place."}, {"member": "In", "note": "The guest's places with and without the vacancy are 2.6 Å apart, so the difference between two sites would count as binding."}, {"member": "Sn", "note": "The guest's places with and without the vacancy are 2.7 Å apart, so the difference between two sites would count as binding."}, {"member": "Sb", "note": "The guest's places with and without the vacancy are 2.5 Å apart, so the difference between two sites would count as binding."}, {"member": "La", "note": "The guest's places with and without the vacancy are 2.1 Å apart, so the difference between two sites would count as binding."}, {"member": "Hf", "note": "The guest's places with and without the vacancy are 1.1 Å apart, so the difference between two sites might count as binding."}, {"member": "Ta", "note": "The guest's places with and without the vacancy are 1.2 Å apart, so the difference between two sites might count as binding."}, {"member": "W", "note": "The guest's places with and without the vacancy are 1.1 Å apart, so the difference between two sites might count as binding."}, {"member": "Re", "r²SCAN": -0.29, "PBEsol": -0.27, "RPBE": -0.29}, {"member": "Ir", "r²SCAN": 0.04, "PBEsol": 0.13, "RPBE": 0.07}, {"member": "Pt", "r²SCAN": 0.15, "PBEsol": 0.26, "RPBE": 0.18}, {"member": "Au", "note": "The pair falls from its start with hardly any barrier, so that is no resting place."}, {"member": "Bi", "note": "The guest's places with and without the vacancy are 2.5 Å apart, so the difference between two sites would count as binding."}]}, {"quantity": "the hop's barrier, in eV", "methods_and_checks": ["Plane-wave PAW DFT, on paths that a learned potential proposed, in cells of 100 to 120 atoms that learned potentials quenched. The other methods are single points on them, and PBEsol's and RPBE's are scaled to their own volumes. This missed its check. In 14 cases in glasses of metals alone, changes between guests in the main method's mean activation over the host's own atom were set against those in measured activation energies of diffusion (Hahn et al., 1987; Dörner and Mehrer, 1991; Sharma et al., 1994; Faupel et al., 2003). They were off by a mean of 0.28 eV, or 99% of their measured size, and 3 of the 6 over 0.3 eV had the right sign. No barrier, binding, substitution energy or vacancy's energy was checked by itself. Sites differ, and one guest's barriers in one host scatter by a median 60% of their mean."], "members": [{"member": "Li", "note": "The guest hardly rests at its start, as its path rises by under 0.05 eV, on the band or in the single points."}, {"member": "Be", "r²SCAN": 0.29, "PBEsol": 0.39, "RPBE": 0.31}, {"member": "B", "note": "Its record lists a doubt.", "r²SCAN": 0.68, "PBEsol": 0.73, "RPBE": 0.71}, {"member": "Na", "note": "From both sites the guest relaxed to within 1 Å of one place, so it makes no hop between them."}, {"member": "Mg", "note": "From both sites the guest relaxed to within 1 Å of one place, so it makes no hop between them."}, {"member": "Al", "note": "The guest hardly rests at its start, as its path rises by under 0.05 eV, on the band or in the single points."}, {"member": "P", "r²SCAN": 0.22, "PBEsol": 0.28, "RPBE": 0.21}, {"member": "K", "note": "From both sites the guest relaxed to within 1 Å of one place, so it makes no hop between them."}, {"member": "V", "note": "The guest hardly rests at its start, as its path rises by under 0.05 eV, on the band or in the single points."}, {"member": "Cr"}, {"member": "Mn"}, {"member": "Fe"}, {"member": "Co"}, {"member": "Ni"}, {"member": "Cu", "r²SCAN": 0.32, "PBEsol": 0.45, "RPBE": 0.31}, {"member": "Zn", "r²SCAN": 0.12, "PBEsol": 0.26, "RPBE": 0.14}, {"member": "Ge", "note": "The guest hardly rests at its start, as its path rises by under 0.05 eV, on the band or in the single points."}, {"member": "Y", "note": "Its record lists a doubt.", "r²SCAN": 0.08, "PBEsol": 0.05, "RPBE": 0.02}, {"member": "Zr", "r²SCAN": 0.09, "PBEsol": 0.05, "RPBE": 0.03}, {"member": "Nb", "r²SCAN": 0.12, "PBEsol": 0.1, "RPBE": 0.07}, {"member": "Mo", "r²SCAN": 0.11, "PBEsol": 0.08, "RPBE": 0.06}, {"member": "Ru", "r²SCAN": 0.21, "PBEsol": 0.24, "RPBE": 0.19}, {"member": "Rh", "r²SCAN": 0.28, "PBEsol": 0.39, "RPBE": 0.28}, {"member": "Pd", "r²SCAN": 0.21, "PBEsol": 0.36, "RPBE": 0.22}, {"member": "Ag", "note": "The guest hardly rests at its start, as its path rises by under 0.05 eV, on the band or in the single points."}, {"member": "In", "note": "From both sites the guest relaxed to within 1 Å of one place, so it makes no hop between them."}, {"member": "Sn", "note": "From both sites the guest relaxed to within 1 Å of one place, so it makes no hop between them."}, {"member": "Sb", "note": "From both sites the guest relaxed to within 1 Å of one place, so it makes no hop between them."}, {"member": "La", "note": "From both sites the guest relaxed to within 1 Å of one place, so it makes no hop between them."}, {"member": "Hf", "r²SCAN": 0.14, "PBEsol": 0.08, "RPBE": 0.06}, {"member": "Ta", "r²SCAN": 0.12, "PBEsol": 0.09, "RPBE": 0.07}, {"member": "W", "note": "Its record lists a doubt.", "r²SCAN": 0.12, "PBEsol": 0.09, "RPBE": 0.06}, {"member": "Re", "r²SCAN": 0.17, "PBEsol": 0.17, "RPBE": 0.14}, {"member": "Ir", "r²SCAN": 0.41, "PBEsol": 0.54, "RPBE": 0.42}, {"member": "Pt", "r²SCAN": 0.36, "PBEsol": 0.53, "RPBE": 0.38}, {"member": "Au", "note": "The guest hardly rests at its start, as its path rises by under 0.05 eV, on the band or in the single points."}, {"member": "Bi", "note": "From both sites the guest relaxed to within 1 Å of one place, so it makes no hop between them."}]}, {"quantity": "the energy of forming the vacancy beside the guest and making the hop, over that for the host's own atom, in eV", "methods_and_checks": ["Plane-wave PAW DFT, on paths that a learned potential proposed, in cells of 100 to 120 atoms that learned potentials quenched. The other methods are single points on them, and PBEsol's and RPBE's are scaled to their own volumes. This missed its check. In 14 cases in glasses of metals alone, changes between guests in the main method's mean activation over the host's own atom were set against those in measured activation energies of diffusion (Hahn et al., 1987; Dörner and Mehrer, 1991; Sharma et al., 1994; Faupel et al., 2003). They were off by a mean of 0.28 eV, or 99% of their measured size, and 3 of the 6 over 0.3 eV had the right sign. No barrier, binding, substitution energy or vacancy's energy was checked by itself. Sites differ, and one guest's barriers in one host scatter by a median 60% of their mean."], "members": [{"member": "Li", "note": "The guest hardly rests at its start, as its path rises by under 0.05 eV, on the band or in the single points."}, {"member": "Be", "r²SCAN": 0.83, "PBEsol": 0.75, "RPBE": 0.77}, {"member": "B", "note": "Its record lists a doubt.", "r²SCAN": 0.57, "PBEsol": 0.41, "RPBE": 0.52}, {"member": "Na", "note": "From both sites the guest relaxed to within 1 Å of one place, so it makes no hop between them."}, {"member": "Mg", "note": "From both sites the guest relaxed to within 1 Å of one place, so it makes no hop between them."}, {"member": "Al", "note": "The guest hardly rests at its start, as its path rises by under 0.05 eV, on the band or in the single points."}, {"member": "P", "r²SCAN": 0.08, "PBEsol": 0.02, "RPBE": 0.05}, {"member": "K", "note": "From both sites the guest relaxed to within 1 Å of one place, so it makes no hop between them."}, {"member": "V", "note": "The guest hardly rests at its start, as its path rises by under 0.05 eV, on the band or in the single points."}, {"member": "Cr"}, {"member": "Mn"}, {"member": "Fe"}, {"member": "Co"}, {"member": "Ni"}, {"member": "Cu", "r²SCAN": 0.41, "PBEsol": 0.41, "RPBE": 0.32}, {"member": "Zn", "r²SCAN": 0.27, "PBEsol": 0.27, "RPBE": 0.21}, {"member": "Ge", "note": "The guest hardly rests at its start, as its path rises by under 0.05 eV, on the band or in the single points."}, {"member": "Y", "note": "The guest's places with and without the vacancy are 1.3 Å apart, so the difference between two sites might count as binding."}, {"member": "Zr", "note": "The guest's places with and without the vacancy are 1.2 Å apart, so the difference between two sites might count as binding."}, {"member": "Nb", "note": "The guest's places with and without the vacancy are 1.2 Å apart, so the difference between two sites might count as binding."}, {"member": "Mo", "note": "The guest's places with and without the vacancy are 1.0 Å apart, so the difference between two sites might count as binding."}, {"member": "Rh", "r²SCAN": -0.03, "PBEsol": -0.01, "RPBE": -0.04}, {"member": "Pd", "r²SCAN": -0.14, "PBEsol": -0.1, "RPBE": -0.15}, {"member": "Ag", "note": "The guest hardly rests at its start, as its path rises by under 0.05 eV, on the band or in the single points."}, {"member": "In", "note": "From both sites the guest relaxed to within 1 Å of one place, so it makes no hop between them."}, {"member": "Sn", "note": "From both sites the guest relaxed to within 1 Å of one place, so it makes no hop between them."}, {"member": "Sb", "note": "From both sites the guest relaxed to within 1 Å of one place, so it makes no hop between them."}, {"member": "La", "note": "From both sites the guest relaxed to within 1 Å of one place, so it makes no hop between them."}, {"member": "Hf", "note": "The guest's places with and without the vacancy are 1.1 Å apart, so the difference between two sites might count as binding."}, {"member": "Ta", "note": "The guest's places with and without the vacancy are 1.2 Å apart, so the difference between two sites might count as binding."}, {"member": "W", "note": "The guest's places with and without the vacancy are 1.1 Å apart, so the difference between two sites might count as binding."}, {"member": "Re", "r²SCAN": 0.26, "PBEsol": 0.2, "RPBE": 0.24}, {"member": "Ir", "r²SCAN": 0.16, "PBEsol": 0.17, "RPBE": 0.16}, {"member": "Pt", "r²SCAN": 0.0, "PBEsol": 0.02, "RPBE": 0.01}, {"member": "Au", "note": "The guest hardly rests at its start, as its path rises by under 0.05 eV, on the band or in the single points."}, {"member": "Bi", "note": "From both sites the guest relaxed to within 1 Å of one place, so it makes no hop between them."}]}]}